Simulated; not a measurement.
{"material": "amorphous Al₅₁P₂₉Li₂₀ oxide", "family": "silicate glasses and oxynitrides", "design": {"base": "Al", "second": "P", "second_percent": 29, "third": "Li", "third_percent": 20, "fourth": null, "fourth_percent": 0, "nitrogen": 0}, "nominal_atomic_percent": {"Al": 19.69, "Li": 7.72, "O": 61.39, "P": 11.2}, "method": "One cell of this glass, which learned potentials quenched from the melt and DFT then relaxed. One cell's values scatter about the glass's. Springs kept the hot anions from pairing. So fast a quench leaves more disorder than a real glass has, and the composition may really crystallise or unmix. VASP then calculated the cells in r²SCAN+rVV10 at one k-point, without spin. A cell counts as relaxed if no force is over 0.15 eV/Å. A learned potential proposes how the ions follow a strain or a field, and directions in which it slides are pinned. That can leave one cell's modulus a fifth too high. The moduli are Voigt's averages, an upper bound. Neighbours are counted within 1.32 times the cation's usual distance to its three nearest anions, and their means are over the cations. The mean bond length averages each kind of bond's median. The formation energy is from the elements' crystals and molecules, whose runs had their own cutoff and k-meshes, with no correction. The electrons' responses are plain r²SCAN's. The spectrum is of independent electrons on a finer mesh, with the empty bands raised by HSE06's shift. Tauc's line is fitted where α is 30,000 to 200,000 per cm, and no gap is given where it ends well below the cells' lowest transitions. The index is at 633 nm, from ε∞ in a finite field, with that spectrum's dispersion.", "check_against_measurements": {"summary": "Against measurements on dense films and bulk glasses of oxides and oxynitrides, this method's mean error, and its root-mean-square error in a change, were: density 1% low and 5% (45 cases); Young's modulus 18% low and 21% (29 cases); index 1% high and 3% (34 cases); dielectric constant κ 3% low and 37% (76 cases); Tauc gap 13% low and 23% (31 cases, and 1 with no value). Over amorphous materials of all sorts, they were 1% high and 2% for 50 bond lengths, and 1% high and 13% for 53 coordination numbers. No formation energy or thermal conductivity was compared.", "properties": {"density": {"bar": "met", "least_change_taken_as_resolved": "12%"}, "Young's modulus": {"bar": "missed, with an error in a change of 21% (23% among films), against a bar of 11% and 64% for predicting no change", "least_change_taken_as_resolved": "26%"}, "refractive index": {"bar": "missed, with an error in a change of 4.1% among films, against a bar of 3.5% and 19% for predicting no change", "least_change_taken_as_resolved": "7%"}, "dielectric constant κ": {"bar": "missed, with an error in a change of 37% (45% among films), against a bar of 15% and 90% for predicting no change", "least_change_taken_as_resolved": "45%"}, "Tauc gap": {"bar": "missed, with an error in a change of 23%, against a bar of 9% and 39% for predicting no change", "least_change_taken_as_resolved": "26%"}, "mean bond length": {"bar": "missed, with an error in a change of 2.7% among films, against a bar of 2% and 22% for predicting no change", "least_change_taken_as_resolved": "4%"}, "mean coordination number": {"bar": "missed, with an error in a change of 13% (15% among films), against a bar of 10% and 69% for predicting no change", "least_change_taken_as_resolved": "17%"}}}, "atoms_in_the_cell": {"Al": 20, "Li": 7, "O": 61, "P": 11}, "density_g_per_cm3": 2.673, "youngs_modulus_gpa": 66.552, "mean_coordination": 4.211, "mean_bond_length_angstrom": 1.751, "formation_energy_ev_per_atom": -2.883, "static_dielectric_constant": 6.952, "refractive_index": 1.559, "tauc_gap_ev": 6.751, "bulk_modulus_gpa": 47.658, "shear_modulus_gpa": 26.258, "electronic_dielectric_constant": 2.403, "hse06_gap_between_levels_at_gamma_ev": 6.12, "failures": [], "structure_from_the_learned_potential": {"cubic_cell_side_angstrom": 10.577, "positions_angstrom": {"Al": [[9.321, 1.185, 0.902], [6.396, 4.186, 0.058], [2.928, 1.205, 2.684], [0.817, 9.651, 3.566], [1.012, 5.577, 4.629], [0.716, 2.363, 4.342], [6.974, 0.66, 9.262], [6.824, 9.824, 1.28], [5.023, 4.753, 6.42], [2.144, 6.066, 7.536], [2.529, 8.015, 9.625], [7.406, 6.492, 7.168], [7.034, 9.32, 6.552], [9.874, 1.269, 8.453], [6.104, 8.497, 9.418], [4.471, 9.338, 2.993], [7.397, 0.159, 3.563], [4.392, 7.514, 7.782], [0.954, 5.894, 0.141], [7.455, 6.784, 0.939]], "Li": [[7.966, 4.913, 4.77], [3.383, 2.028, 6.071], [3.486, 3.879, 0.623], [2.717, 0.393, 8.399], [1.135, 8.289, 6.549], [5.613, 5.254, 2.696], [4.075, 0.397, 0.144]], "O": [[0.614, 8.499, 9.741], [6.245, 2.044, 8.524], [4.526, 3.208, 7.22], [6.023, 0.092, 0.005], [2.449, 9.886, 10.263], [2.376, 2.179, 1.322], [6.656, 5.236, 6.232], [3.917, 4.327, 2.418], [7.903, 4.19, 9.728], [6.032, 0.029, 5.673], [2.011, 6.257, 9.33], [8.47, 6.589, 10.128], [6.27, 2.904, 1.276], [6.198, 5.638, 0.946], [3.734, 0.297, 6.793], [3.905, 9.727, 4.612], [1.418, 0.762, 3.522], [0.227, 9.778, 5.32], [3.641, 2.285, 3.925], [1.458, 2.16, 6.068], [10.02, 6.061, 3.882], [4.962, 3.879, 9.624], [6.894, 9.75, 8.301], [1.59, 4.38, 0.847], [0.056, 2.385, 0.373], [5.081, 8.676, 6.565], [0.484, 3.098, 2.727], [2.615, 8.015, 7.751], [10.466, 6.543, 1.451], [10.305, 4.997, 9.754], [4.206, 7.617, 2.599], [8.254, 7.056, 2.467], [3.944, 5.907, 7.175], [0.029, 3.988, 5.482], [0.704, 0.353, 8.94], [8.797, 5.653, 7.875], [3.798, 1.728, 9.173], [7.246, 4.214, 3.205], [0.096, 10.429, 0.772], [6.23, 9.549, 2.939], [6.178, 7.1, 8.307], [7.891, 7.889, 6.298], [2.368, 7.185, 0.933], [10.239, 2.798, 7.722], [4.009, 0.09, 2.009], [10.184, 8.469, 3.082], [8.265, 0.028, 1.925], [8.314, 10.111, 4.957], [2.052, 6.445, 3.341], [2.151, 4.127, 4.331], [4.587, 4.454, 4.757], [9.3, 0.312, 7.039], [8.614, 2.534, 1.875], [9.777, 1.455, 4.779], [1.268, 6.494, 6.065], [6.854, 8.332, 0.42], [6.817, 1.785, 3.483], [1.677, 4.267, 7.465], [2.193, 8.871, 2.828], [8.653, 1.047, 9.726], [4.361, 8.257, 9.474]], "P": [[2.674, 7.444, 2.416], [0.899, 9.939, 10.146], [4.607, 10.031, 5.926], [9.609, 0.154, 5.551], [1.061, 3.022, 1.312], [8.891, 5.33, 9.363], [3.579, 3.847, 3.793], [7.257, 2.89, 2.484], [0.709, 3.363, 6.755], [9.773, 7.031, 2.71], [4.838, 2.67, 8.641]]}}, "structure_relaxed_by_dft": {"cubic_cell_side_angstrom": 10.578, "positions_angstrom": {"Al": [[9.322, 1.185, 0.906], [6.398, 4.178, 0.063], [2.928, 1.196, 2.682], [0.811, 9.651, 3.561], [1.008, 5.573, 4.622], [0.718, 2.37, 4.337], [6.985, 0.662, 9.25], [6.827, 9.828, 1.28], [5.019, 4.749, 6.428], [2.144, 6.077, 7.53], [2.529, 8.01, 9.633], [7.406, 6.493, 7.166], [7.047, 9.322, 6.531], [9.887, 1.28, 8.463], [6.105, 8.515, 9.414], [4.47, 9.334, 2.997], [7.391, 0.152, 3.579], [4.395, 7.517, 7.784], [0.957, 5.893, 0.146], [7.439, 6.79, 0.938]], "Li": [[7.984, 4.911, 4.783], [3.398, 2.027, 6.054], [3.49, 3.898, 0.624], [2.717, 0.38, 8.396], [1.133, 8.299, 6.543], [5.613, 5.26, 2.711], [4.08, 0.4, 0.136]], "O": [[0.611, 8.494, 9.757], [6.243, 2.04, 8.519], [4.523, 3.211, 7.229], [6.033, 0.087, 10.568], [2.444, 9.878, 10.276], [2.373, 2.176, 1.326], [6.654, 5.227, 6.244], [3.919, 4.333, 2.425], [7.902, 4.188, 9.729], [6.025, 0.014, 5.651], [2.003, 6.256, 9.327], [8.459, 6.585, 10.135], [6.28, 2.898, 1.28], [6.193, 5.632, 0.946], [3.741, 0.296, 6.786], [3.895, 9.715, 4.612], [1.42, 0.759, 3.522], [0.229, 9.788, 5.315], [3.635, 2.287, 3.919], [1.458, 2.172, 6.066], [10.021, 6.044, 3.864], [4.965, 3.866, 9.631], [6.905, 9.755, 8.284], [1.58, 4.373, 0.846], [0.056, 2.381, 0.364], [5.075, 8.674, 6.564], [0.475, 3.084, 2.719], [2.614, 8.013, 7.755], [10.476, 6.56, 1.449], [10.296, 5.004, 9.763], [4.2, 7.612, 2.602], [8.257, 7.056, 2.455], [3.944, 5.913, 7.175], [0.024, 3.993, 5.485], [0.701, 0.344, 8.951], [8.79, 5.654, 7.885], [3.8, 1.721, 9.17], [7.252, 4.209, 3.208], [0.096, 10.43, 0.782], [6.229, 9.547, 2.94], [6.183, 7.112, 8.306], [7.884, 7.878, 6.275], [2.373, 7.172, 0.931], [10.255, 2.808, 7.731], [4.014, 0.084, 2.007], [10.184, 8.457, 3.101], [8.266, 0.03, 1.932], [8.312, 10.124, 4.983], [2.054, 6.434, 3.335], [2.134, 4.117, 4.311], [4.556, 4.457, 4.773], [9.329, 0.336, 7.04], [8.621, 2.536, 1.876], [9.781, 1.458, 4.766], [1.27, 6.499, 6.055], [6.839, 8.334, 0.423], [6.824, 1.783, 3.485], [1.677, 4.282, 7.454], [2.182, 8.862, 2.82], [8.656, 1.053, 9.729], [4.36, 8.269, 9.469]], "P": [[2.669, 7.438, 2.414], [0.897, 9.935, 10.157], [4.601, 10.02, 5.921], [9.617, 0.168, 5.553], [1.057, 3.015, 1.307], [8.885, 5.332, 9.37], [3.571, 3.847, 3.793], [7.267, 2.886, 2.489], [0.712, 3.373, 6.755], [9.772, 7.028, 2.705], [4.839, 2.665, 8.643]]}}, "run_times": ["melt and quench on the learned potential PET-MAD-S 1.6 (with VASP's single points, to correct its pressure), 6 runs (98 to 99 atoms): 5,327 to 9,045 s each on 4 vCPUs (AMD EPYC).", "r²SCAN+rVV10 relaxation in VASP, 6 runs (98 to 99 atoms): 222 to 443 s each on 16 vCPUs (AMD EPYC, Intel Xeon).", "r²SCAN response to a field in VASP, 4 runs (98 to 99 atoms): 805 to 1,517 s each on 16 vCPUs (AMD EPYC, Intel Xeon).", "r²SCAN+rVV10 force constants in VASP, 4 runs (98 to 99 atoms): 491 to 682 s each on 16 vCPUs (AMD EPYC, Intel Xeon).", "r²SCAN+rVV10 elastic constants in VASP, 6 runs (98 to 99 atoms): 742 to 1,218 s each on 16 vCPUs (AMD EPYC, Intel Xeon).", "HSE06 levels in VASP, 4 runs (98 to 99 atoms): 117 to 228 s each on 16 vCPUs (AMD EPYC).", "r²SCAN optical spectrum in VASP, 4 runs (98 to 99 atoms): 509 to 971 s each on 16 vCPUs (AMD EPYC)."]}